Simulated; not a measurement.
{"formula": "ThCoBi", "space_group": "F-43m", "property": "effective masses", "method": {"name": "r²SCAN without spin–orbit coupling or phonons, as the bare bands' conductivity masses, averaged over each edge's carriers at 300 K", "program": "The DFT code and BoltzTraP2 26.3.1", "known_error": "We have no test on the bands of thorium, whose masses depend strongly on the functional."}, "notes": ["The distance to the next band is the least at one k-point, among the states within 0.1 eV of the edge.", "Spin–orbit coupling splits a degenerate valence top, and in our tests on nine cubic crystals made the holes' density-of-states mass 1.8 times lighter.", "In reality an actinide's 5f bands are much changed by spin–orbit coupling and by correlation, which are left out, so the figures for any edge that is made of them are only a rough guide.", "Coordinates of k are in the reciprocal axes of the conventional cell.", "The remaining notes are on the crystal's structure and ground state.", "r²SCAN puts the magnetic metals Cr, Fe and Co too low in energy beside many of their compounds, so one that has been made can seem unstable, most of all where that element is among its competing phases."], "caution": "Some of these results are doubtful; see the notes after them.", "structure": {"cell": {"a": 6.599}, "sites": [["Th", "4a", 0, 0, 0], ["Co", "4c", 0.25, 0.25, 0.25], ["Bi", "4b", 0.5, 0.5, 0.5]], "relaxed_in": "r²SCAN", "starting_structure": "a calculated one from the Alexandria database"}, "values": {"electron_mass_mₑ": 0.48, "electron_density_of_states_mass_mₑ": 2.0, "effective_density_of_conduction_states_at_300_K_per_cm3": 6.9e+19, "conduction_bottom_at": "near k = (0.5, 0, 0)", "distance_to_the_next_conduction_band_eV": 0.33, "hole_mass_mₑ": 1.3, "hole_density_of_states_mass_mₑ": 5.4, "effective_density_of_valence_states_at_300_K_per_cm3": 3.1e+20, "valence_top_at": "L", "distance_to_the_next_valence_band_eV": 0.0}, "ground_state": {"method": "r²SCAN", "program": "dft", "energy_above_hull_meV_per_atom": 61, "magnetic_order": "none"}, "notes_on_the_results": {"notes": ["Two bands meet at the valence top, to within 5 meV.", "With spin–orbit coupling the valence top is at X, so the holes' masses may differ from these.", "The remaining notes are on the crystal's structure and ground state.", "Spin–orbit coupling narrows the gap in r²SCAN little, if at all. In our tests on such compounds of Pb, Bi or Po, that gap was typically 20 to 30% narrower than HSE06's, which may itself be too wide."]}, "run_times": {"this_property": ["r²SCAN single point with band energies, 7 runs (3 atoms, 7×7×7 k-mesh): from 6 s (bands at 1 k-point) to 17 s (bands at 320 k-points) on 4 vCPUs (Intel Xeon), summing to 84 s.", "BoltzTraP2, band interpolation and Boltzmann transport (3 atoms, 7 bands, 551 irreducible k-points): 36 s on 4 vCPUs (Intel Xeon).", "Together these used 8.0 vCPU-minutes."]}}